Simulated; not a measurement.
{"formula": "BaSO4", "space_group": "P2_1/c", "property": "band gap under pressure", "method": {"name": "r²SCAN, from cells of slightly less and more volume with the shape and atoms relaxed, at 0 K", "program": "dft", "known_error": "In our tests of r²SCAN on nine mostly stiff crystals without moments, the gap's dE/d ln V was on average 1.0 eV from the measured one and its dE/dP 7 meV per GPa, though a soft crystal's error per GPa can be many times that."}, "notes": ["The remaining notes are on the crystal's structure and ground state.", "The gap in r²SCAN is typically 20 to 30% too narrow, by our tests."], "structure": {"cell": {"a": 6.929, "b": 7.49, "c": 8.909, "beta": 127.6}, "sites": [["Ba", "4e", 0.1837, 0.166, 0.2824], ["S", "4e", 0.2951, 0.6729, 0.1885], ["O", "4e", 0.1184, 0.6765, 0.6239], ["O", "4e", 0.2116, 0.5243, 0.2447], ["O", "4e", 0.2991, 0.6226, 0.0294], ["O", "4e", 0.4567, 0.229, 0.151]], "relaxed_in": "r²SCAN", "starting_structure": "a calculated one from the Alexandria database"}, "values": {"gap_slope_with_pressure_meV_per_GPa": 99.7, "gap_slope_with_log_volume_eV": -5.67, "least_direct_gap_slope_with_log_volume_eV": -6.05, "hydrostatic_bulk_modulus_GPa": 56.9}, "measured": ["Measured on BaSO4 (barite, Pnma): bulk modulus 58.2 GPa (single crystal, 298 K, adiabatic).", "Measured on BaSO4 (barite, Pnma): bulk modulus 54.5 GPa (adiabatic)."], "ground_state": {"method": "r²SCAN", "program": "dft", "energy_above_hull_meV_per_atom": 22, "band_gap_eV": 6.73, "magnetic_order": "none"}, "notes_on_the_results": {"notes": ["With 2% less and more volume (steps of 0.02 in ln V), and the shape and atoms relaxed, the pressure changes by +1.19 and −1.08 GPa, which is a bulk modulus of 56.9 GPa. Each 1% of volume changes a by 0.26%, b by 0.32% and c by 0.23%, and the angles too.", "The r²SCAN gap changes by +110 meV when squeezed and by −117 meV when stretched, so dE/d ln V is −5.67 eV and dE/dP is 99.7 meV per GPa.", "The least direct gap changes by +122 meV when squeezed and by −120 meV when stretched, so its dE/d ln V is −6.05 eV and its dE/dP is 106.3 meV per GPa.", "The remaining notes are on the crystal's structure and ground state.", "The crystal lies 22 meV per atom above another structure of this formula, a measured one (COD 8107510) in space group Pnma."]}, "run_times": {"this_property": ["r²SCAN relaxation in a fixed cell, 7 runs (24 atoms, 120 k-points): from 21 s (2 steps) to 59 s (6 steps) on 16 vCPUs, summing to 3.6 min.", "r²SCAN single point with band energies, 3 runs (24 atoms, bands at 50 k-points): from 11 s (30 k-points) to 14 s (36 k-points) on 16 vCPUs (Intel Xeon), summing to 37 s.", "Together these used 68 vCPU-minutes."]}}